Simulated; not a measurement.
{"material": "perovskite CaTiO₃ with 1 Sc for Ti and 1 interstitial H in 8 formula units, in the lowest arrangement found, stress-free", "wanted": "its permittivity, soft modes and gap, as a capacitor's dielectric", "series": ["perovskite ATiO₃ with 1 Sc for Ti and 1 interstitial H in 8 formula units, in the lowest arrangement found, stress-free: A changes", "perovskite CaTiO₃ with 1 M for Ti and 1 interstitial H in 8 formula units, in the lowest arrangement found, stress-free: M changes", "perovskite CaTiO₃ with 1 Sc for Ti in 8 formula units, made neutral, in the lowest arrangement found, stress-free: what makes it neutral changes"], "method": "Plane-wave PAW DFT in VASP 6.6.1 (a patched build, r10), at 0 K and without spin, in a neutral periodic cell, Ca₈Ti₇ScHO₂₄. It has a cutoff of 600 eV, mostly the GW potentials, a correction for Pulay stress, and 8 k-points, moved a quarter of a step off Γ. The learned potential PET-MAD relaxed all 4 distinct arrangements of the added and missing atoms. It then searched for distortions from 37 shaken starts, and PBEsol relaxed its lowest 3 minima and went on from the lowest. Each functional relaxed the atoms and the lattice itself, and went on downhill wherever a vibration at Γ was unstable, alone or with a strain, whose stiffness was taken from the learned potential. So only distortions with this cell's period were tried. Force constants are by central differences: along all 120 directions in PBEsol, and along the soft and polar ones (19 in r²SCAN+rVV10 and 25 in the LDA) in the others, with PBEsol's between the rest. Optical permittivities and Born charges are by perturbation theory, which VASP doesn't have for meta-GGAs. So each permittivity that is labelled r²SCAN+rVV10 has that functional's structure and forces, but PBEsol's optical part and Born charges on that structure. For fields of 1 MV/cm, the atoms are relaxed at fixed strain under the field's forces on their zero-field Born charges, with the symmetry that the field leaves. Gaps are on a finer mesh through Γ. A hybrid's is for the r²SCAN+rVV10 structure, as PBEsol's gap there plus the hybrid's change from it on a coarse mesh. The dielectric-dependent hybrid is PBE0 with its share of exact exchange set to 1 over PBEsol's mean optical permittivity there.", "definitions": "Permittivities are relative and at fixed strain, for one domain with classical ions at 0 K, and have no part from moving walls, hopping defects or carriers. a, b and c are the conventional axes of the ideal perovskite structure, as this cell deforms them. Where it shears them, values along a, b and c are along the three perpendicular directions that lie nearest to them. A mean is a third of the trace. A numerical range is for every force constant being 0.1 eV/Å² stiffer or softer, and a permittivity is given as over a value where a direction that carries a dipole is too flat to resolve. The permittivity between two fields is the change in electric displacement over the change in field, each applied to the relaxed cell. An axis's soft mode is the lowest transverse vibration that gives at least a tenth of the ions' permittivity along it, or else the one that gives most. Where several give about a tenth, a slight change in the forces can change which that is. A negative frequency is an imaginary one. A polar distortion is one that allows a polarisation which the ions on their ideal sites wouldn't, and may be only a dopant's off-centring. Shifts are from the nearest ideal sites, less the anions' mean shift. Their polarisation has no part from the electrons, and includes that of the atoms that move around a dopant or vacancy, which isn't ferroelectricity. Space groups hold within 0.012 Å, and coordinations are Hoppe's effective ones. A cell's framework is the bonds of the cations on Ti's sites, up to 1.3 times each one's mean length. The cell counts as its phase while it keeps most of the ideal framework's bonds, gains few others, and keeps roughly its shape, so it may be tilted, distorted, or rebuilt around a dopant.", "known_errors": ["Against measurements, where the first method is judged by marks that were set beforehand. In these checks alone, a cell with any polar distortion counts as having a 1/ε of 0, since none of the measured crystals is ferroelectric.", "1/ε of titanates and KTaO₃ at room temperature, in r²SCAN+rVV10, PBEsol and the LDA: 5 values are off by a mean 46%, 61% and 32%, or with signs −43%, −61% and −12% (mark 20%). That misses. Scored again afterwards, with each polar cell's own permittivity: 5 values are off by a mean 36%, 42% and 32%, or with signs −33%, −41% and −12%.", "1/ε of rutile, titanates and BaZrO₃ under 50 K, in r²SCAN+rVV10, PBEsol and the LDA: 6 values are off by a mean 32%, 49% and 31%, or with signs −27%, −49% and −2.7% (mark 20%). That misses.", "1/ε between undoped oxides or their axes, in r²SCAN+rVV10, PBEsol and the LDA: 20 changes are off by 23%, 24% and 26% of their mean size (mark 50%); the sign is right in 20, 20 and 20 of 20 (mark 80%). That passes. Scored again afterwards, with each polar cell's own permittivity: 20 changes are off by 24%, 26% and 26% of their mean size; the sign is right in 20, 19 and 20 of 20.", "1/ε with doping or alloying, in rutile, perovskites and MgO, where Al in rutile has only a sign, in r²SCAN+rVV10, PBEsol and the LDA: 7 changes are off by 132%, 122% and 136% of their mean size (mark 50%); the sign is right in 8, 5 and 7 of 10 (mark 80%). That misses. Scored again afterwards, with each polar cell's own permittivity: 7 changes are off by 62%, 72% and 63% of their mean size; the sign is right in 8, 6 and 7 of 10.", "Whether a crystal, alloy or strained film is ferroelectric when cold, in r²SCAN+rVV10, PBEsol and the LDA: it's right in 17, 15 and 17 of 19 (mark 80%). That passes.", "SrTiO₃'s permittivity between ±1 MV/cm at room temperature, from a fit that is probably extrapolated, and which of two directions in rutile a field lowers more, in r²SCAN+rVV10, PBEsol and the LDA: 1 value is off by 39%, 54% and 17%, or with signs 39%, 54% and 17% (mark 30%); the sign is right in 1, 1 and 1 of 1 (mark 100%). That misses.", "Undoped oxides' soft modes at room temperature, in r²SCAN+rVV10, PBEsol and the LDA: 11 values are off by a mean 17%, 27% and 15%, or with signs −14%, −27% and −9% (mark 15%). That misses.", "Undoped oxides' lattice constants at room temperature, in r²SCAN+rVV10, PBEsol and the LDA: 12 values are off by a mean 0.2%, 0.3% and 1.2%, or with signs −0.2%, −0.3% and −1.2% (mark 0.5%). That passes.", "Undoped oxides' optical permittivity, which for the first method is PBEsol's on its structure, in r²SCAN+rVV10, PBEsol and the LDA: 7 values are off by a mean 15%, 16% and 15%, or with signs 15%, 16% and 15% (mark 10%). That misses.", "Undoped oxides' gaps, mostly optical ones, in HSE06, the dielectric-dependent hybrid, r²SCAN+rVV10, PBEsol and the LDA: 18 values are off by a mean 8%, 6%, 29%, 42% and 40%, or with signs −2.6%, 3.0%, −29%, −42% and −40% (mark 10%); 11 changes are off by 38%, 20%, 38%, 48% and 43% of their mean size (mark 50%); the sign is right in 10, 11, 10, 9 and 10 of 11 (mark 80%). That passes.", "Undoped CaTiO₃'s permittivity in r²SCAN+rVV10 is about 290 to 590 along its axes, against a measured 170 at room temperature (quoted by Železný and others).", "A ferroelectric cell's permittivity is that of one frozen domain. So a dopant or strain that makes it more polar can lower it here, and yet raise it at room temperature, by bringing the Curie point nearer. No such permittivity has a check against measurements.", "A finer k-mesh moved a soft mode's force constant by up to 0.1 eV/Å² in rutile, anatase and SrTiO₃, which is about 3% of a permittivity of 100, and 30% of one of 1,000. Equivalent axes can differ by as much. Four cases were repeated whole on finer meshes, which moved their gaps by under 1%.", "In the first 63 repeats in Quantum ESPRESSO, with other potentials, PBEsol's 1/ε differed by a median 3%. Soft crystals differed more: KTaO₃'s permittivity was about 330 here and 2,500 there, and BaO's 109 and 75.", "A doped cell is one arrangement, and not an average over them. So the arrangement, and the cell's shape, can decide the sign of a change, and of a trend with the share.", "The learned potential slightly favours polar forms. Of the first 135 cells that were searched again from another seed, two ended lower, by 1 and 4 meV per formula unit. "], "doubts": ["Some of these results are doubtful; see the notes after them."], "static_permittivity_along_a_b_c": {"r²SCAN+rVV10": [55.5, 92.1, 154], "PBEsol": [50.8, 95.9, 200], "LDA": [74.0, 133, 104]}, "mean_static_permittivity": {"r²SCAN+rVV10": 101, "PBEsol": 116, "LDA": 104}, "principal_static_permittivities": {"r²SCAN+rVV10": [55.0, 92.2, 155], "PBEsol": [50.3, 95.7, 201], "LDA": [70.9, 103, 137]}, "optical_permittivity_along_a_b_c": {"PBEsol on the r²SCAN+rVV10 structure": [5.64, 5.83, 5.57], "PBEsol": [5.6, 5.83, 5.57], "LDA": [5.79, 5.95, 5.65]}, "along c (the most polarisable axis in PBEsol)": {"static_permittivity's_numerical_range": {"r²SCAN+rVV10": [139, 174], "PBEsol": [173, 239], "LDA": [97.5, 113]}, "permittivity_between_fields_of_±1_MV_per_cm": {"r²SCAN+rVV10": 100, "PBEsol": 108, "LDA": 85.4}, "polarisation_gained_in_each_field_uC_per_cm2": {"r²SCAN+rVV10": [8.67, 8.86], "PBEsol": [9.28, 9.7], "LDA": [7.47, 7.47]}, "energy_stored_in_each_field_J_per_cm3": {"r²SCAN+rVV10": [3.58, 3.69], "PBEsol": [3.65, 3.81], "LDA": [3.39, 3.39]}}, "soft_mode_along_a_b_c_per_cm": {"r²SCAN+rVV10": [151, 131, 76], "PBEsol": [150, 126, 65], "LDA": [150, 70, 86]}, "its_share_of_the_ions'_permittivity": {"r²SCAN+rVV10": [0.15, 0.3, 0.71], "PBEsol": [0.1, 0.3, 0.76], "LDA": [0.2, 0.5, 0.47]}, "the_cell's_lowest_and_highest_optical_vibration_per_cm": {"PBEsol": [65, 2766]}, "gap_eV": {"r²SCAN+rVV10": 2.78, "PBEsol": 2.37, "LDA": 2.31, "HSE06": 3.94, "dielectric-dependent hybrid": 3.99}, "dielectric-dependent_hybrid's_share_of_exact_exchange": 0.176, "space_group": {"r²SCAN+rVV10": "P1, with a polar distortion", "PBEsol": "P1, with a polar distortion", "LDA": "P1, with a polar distortion"}, "a_b_c_A": {"r²SCAN+rVV10": [3.872, 3.811, 3.837], "PBEsol": [3.873, 3.803, 3.828], "LDA": [3.826, 3.765, 3.79]}, "angles_deg": {"r²SCAN+rVV10": [90.1, 90.1, 88.7], "PBEsol": [90.1, 90.1, 88.6], "LDA": [90.1, 90.1, 88.6]}, "volume_per_formula_unit_A3": {"r²SCAN+rVV10": 56.6, "PBEsol": 56.37, "LDA": 54.57}, "mean_polar_shift_of_Ti_along_a_b_c_A": {"r²SCAN+rVV10": [0.075, 0.016, -0.001], "PBEsol": [0.083, 0.015, -0.001], "LDA": [0.056, 0.005, -0.003]}, "polarisation_of_the_ions'_shifts_by_formal_charges_uC_per_cm2": {"r²SCAN+rVV10": 9.7, "PBEsol": 10.8, "LDA": 7.7}, "mean_angle_at_the_anions_that_join_octahedra_deg": {"r²SCAN+rVV10": 152.1, "PBEsol": 151.7, "LDA": 151.2}, "what_explains_them_in_r²SCAN+rVV10": {"by_element": {"Ca": {"mean_bond_A": 2.449, "shortest_bond_A": 2.272, "coordination": 7.3, "largest_shift_A": 0.36, "mean_PBEsol_born_charge_along_a_b_c_e": [2.48, 2.4, 2.43]}, "Ti": {"mean_bond_A": 1.948, "shortest_bond_A": 1.866, "coordination": 5.7, "largest_shift_A": 0.16, "mean_PBEsol_born_charge_along_a_b_c_e": [6.19, 6.59, 6.2]}, "Sc": {"mean_bond_A": 2.078, "shortest_bond_A": 2.062, "coordination": 6.0, "largest_shift_A": 0.04, "mean_PBEsol_born_charge_along_a_b_c_e": [4.89, 4.96, 4.62]}, "O": {"largest_shift_A": 0.7, "mean_PBEsol_born_charge_along_a_b_c_e": [-2.85, -2.98, -2.83]}, "H": {"mean_bond_A": 0.99, "shortest_bond_A": 0.99, "coordination": 1.0, "largest_shift_A": 0.4, "mean_PBEsol_born_charge_along_a_b_c_e": [0.33, 1.26, 0.35]}}, "framework's_bonds": {"ideal": 48, "lost": 0, "new": 0}, "valence_edge": {"over_the_mean_potential_at_the_oxygen_cores_eV": 121.94, "elements'_shares": {"O": 0.96}}, "conduction_edge": {"over_the_mean_potential_at_the_oxygen_cores_eV": 124.72, "elements'_shares": {"Ti": 0.95}}}, "changes": {"from": "perovskite CaTiO₃, stress-free", "1000 over the mean static permittivity": {"r²SCAN+rVV10": 7.9, "PBEsol": 8.5, "LDA": 4.4, "methods_agree_on_the_sign": "yes", "note": "In PBEsol this change is only an estimate, since a direction in the cell that it's compared with is too flat to resolve. With a force constant of 0.02 eV/Å² there, 1000 over that cell's permittivity is 0.2, but it could be from 0 to 0.9."}, "the permittivity between fields of ±1 MV/cm along the most polarisable axis": {"r²SCAN+rVV10": -91.0, "PBEsol": -100.0, "LDA": -63.6, "methods_agree_on_the_sign": "yes"}, "the gap, in eV": {"r²SCAN+rVV10": -0.06, "PBEsol": -0.06, "LDA": -0.11, "HSE06": -0.03, "dielectric-dependent hybrid": 0.13, "methods_agree_on_the_sign": "no"}}, "r²SCAN+rVV10_structure": {"cell_A": [[7.743, 0.09, -0.005], [0.09, 7.621, -0.008], [-0.005, -0.008, 7.675]], "fractional_positions": {"Ca": "0.0275 0.0190 0.9982; 0.9564 0.9801 0.5027; 0.0117 0.5412 0.0012; 0.9807 0.4706 0.5010; 0.5222 0.0246 0.9989; 0.5103 0.9576 0.5020; 0.5284 0.5198 0.0020; 0.4791 0.4833 0.5008", "Ti": "0.2556 0.2641 0.2362; 0.2585 0.2575 0.7647; 0.2587 0.7627 0.2472; 0.7597 0.2472 0.2502; 0.7592 0.2476 0.7507; 0.7574 0.7482 0.2475; 0.7504 0.7453 0.7538", "Sc": "0.2500 0.7542 0.7464", "O": "0.1920 0.2970 0.0014; 0.9966 0.2091 0.2906; 0.2852 0.0052 0.1910; 0.2929 0.1912 0.4978; 0.9951 0.2069 0.7115; 0.2885 0.0149 0.8066; 0.2771 0.6923 0.0107; 0.9953 0.7881 0.2087; 0.2121 0.4976 0.3064; 0.2222 0.8391 0.4890; 0.9884 0.7923 0.7934; 0.2103 0.4902 0.6889; 0.7748 0.2035 0.0018; 0.4930 0.2926 0.2108; 0.7100 0.0006 0.2868; 0.7198 0.2933 0.5003; 0.4954 0.2968 0.7902; 0.7078 0.0021 0.7159; 0.6992 0.7744 0.0023; 0.4980 0.7134 0.2932; 0.7873 0.4987 0.2109; 0.7944 0.7227 0.4983; 0.5100 0.7085 0.7042; 0.7920 0.4978 0.7916", "H": "0.2466 0.0713 0.4944"}}, "notes_on_the_results": {"doubts": ["In r²SCAN+rVV10, PBEsol and the LDA the cell is polar, so its permittivity may be a frozen ferroelectric's, and far from that at room temperature."]}, "run_times": ["a search with the learned potential PET-MAD (41 atoms): 315 s on 16 vCPUs (AMD EPYC).", "PBEsol relaxation in VASP, 4 runs (41 atoms): 233 to 709 s each on 32 vCPUs (AMD EPYC).", "PBEsol forces on displaced atoms in VASP, 15 runs (41 atoms): 1,062 to 4,114 s each on 32 vCPUs (AMD EPYC, Intel Xeon).", "r²SCAN+rVV10 relaxation in VASP (41 atoms): 1,102 s on 32 vCPUs (AMD EPYC).", "PBEsol permittivity and Born charges by perturbation theory in VASP, 2 runs (41 atoms): 1,643 to 2,088 s each on 32 vCPUs (AMD EPYC, Intel Xeon).", "r²SCAN+rVV10 forces on displaced atoms in VASP, 8 runs (41 atoms): 661 to 1,948 s each on 32 vCPUs (AMD EPYC, Intel Xeon).", "r²SCAN+rVV10 relaxation under constant forces in VASP, 5 runs (41 atoms): 765 to 1,500 s each on 32 vCPUs (AMD EPYC, Intel Xeon).", "r²SCAN+rVV10 levels on a fine mesh in VASP (41 atoms): 588 s on 32 vCPUs (AMD EPYC).", "PBEsol relaxation under constant forces in VASP, 2 runs (41 atoms): 671 to 695 s each on 32 vCPUs (AMD EPYC).", "PBEsol levels on a fine mesh in VASP, 2 runs (41 atoms): 367 to 541 s each on 32 vCPUs (AMD EPYC).", "LDA relaxation in VASP (41 atoms): 1,240 s on 32 vCPUs (AMD EPYC).", "LDA forces on displaced atoms in VASP, 7 runs (41 atoms): 174 to 1,432 s each on 32 vCPUs (AMD EPYC, Intel Xeon).", "LDA permittivity and Born charges by perturbation theory in VASP (41 atoms): 984 s on 32 vCPUs (AMD EPYC).", "LDA relaxation under constant forces in VASP, 2 runs (41 atoms): 388 to 458 s each on 32 vCPUs (AMD EPYC, Intel Xeon).", "LDA levels on a fine mesh in VASP (41 atoms): 493 s on 32 vCPUs (AMD EPYC).", "HSE06 single point in VASP (41 atoms): 858 s on 32 vCPUs (Intel Xeon).", "dielectric-dependent hybrid single point in VASP (41 atoms): 862 s on 32 vCPUs (AMD EPYC)."]}